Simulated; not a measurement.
{"formula": "C18H20O", "space_group": "P-1", "property": "spin–orbit splittings at the band edges", "method": {"name": "r²SCAN with spin–orbit coupling", "program": "dft", "known_error": "In our tests on 11 semiconductors with no atom heavier than tellurium, r²SCAN's split-off energies were typically 5% under the measured ones (in Carrier and Wei, arXiv:cond-mat/0403409), while its gaps are usually too narrow, and its spin splittings have had only one test against measurement (Sakano et al., arXiv:1205.3005)."}, "notes": ["The bands, and so the gap, were made self-consistent with spin–orbit coupling, with no atom moved.", "The crystal has an inversion, which with time reversal keeps every level twofold, so no band's spins are split.", "Coordinates of k are in the reciprocal axes of the conventional cell.", "The remaining notes are on the crystal's structure and ground state.", "In a crystal of molecules, the gap in r²SCAN+rVV10 was typically 35 to 45% narrower than by G₀W₀ in our tests."], "caution": "The crystal's structure or ground state is in some doubt; see the notes after the results.", "structure": {"cell": {"a": 6.698, "b": 9.964, "c": 11.115, "alpha": 67.95, "beta": 76.35, "gamma": 85.64}, "sites": [["C", "2i", -0.0111, 0.3499, 0.3657], ["C", "2i", 0.0594, 0.432, 0.8177], ["C", "2i", 0.1125, 0.5753, 0.7355], ["C", "2i", 0.0784, 0.8989, 0.1503], ["C", "2i", 0.0967, 0.637, 0.203], ["C", "2i", 0.1673, 0.3569, 0.9286], ["C", "2i", 0.1437, 0.4175, 0.3889], ["C", "2i", 0.1801, 0.8698, 0.5938], ["C", "2i", 0.1578, 0.7894, 0.1129], ["C", "2i", 0.1982, 0.5614, 0.3058], ["C", "2i", 0.2545, 0.3368, 0.4971], ["C", "2i", 0.3071, 0.8099, 0.9856], ["C", "2i", 0.388, 0.9464, 0.8962], ["C", "2i", 0.3702, 0.6316, 0.3272], ["C", "2i", 0.3766, 0.6894, 0.9523], ["C", "2i", 0.3978, 0.1609, 0.2502], ["C", "2i", 0.5326, 0.9607, 0.7797], ["C", "2i", 0.4771, 0.2965, 0.1635], ["H", "2i", -0.0275, 0.8771, 0.2458], ["H", "2i", 0.0701, 0.349, 0.0254], ["H", "2i", 0.1246, 0.8557, 0.6988], ["H", "2i", 0.1147, 1.0115, 0.0888], ["H", "2i", 0.1703, 0.9832, 0.5318], ["H", "2i", 0.2324, 0.6278, 0.753], ["H", "2i", 0.2021, 0.2246, 0.5473], ["H", "2i", 0.3073, 0.4152, 0.9144], ["H", "2i", 0.2091, 0.2466, 0.9356], ["H", "2i", 0.2308, 0.3867, 0.5717], ["H", "2i", 0.3399, 0.8351, 0.578], ["H", "2i", 0.3393, 0.0423, 0.9185], ["H", "2i", 0.3213, 0.6571, 0.4174], ["H", "2i", 0.2821, 0.1505, 0.3397], ["H", "2i", 0.3154, 0.583, 0.0191], ["H", "2i", 0.4204, 0.3378, 0.4569], ["H", "2i", 0.4225, 0.7317, 0.2437], ["H", "2i", 0.4229, 0.3915, 0.1863], ["H", "2i", 0.5015, 0.5598, 0.3406], ["H", "2i", 0.4057, 0.933, 0.2873], ["O", "2i", 0.0537, 0.7924, 0.5546]], "relaxed_in": "r²SCAN+rVV10", "starting_structure": "a measured one from the Crystallography Open Database"}, "values": {"r²SCAN_gap_without_the_coupling_eV": 3.07, "r²SCAN_gap_with_the_coupling_eV": 3.07, "valence_top_at": "zone-boundary point k = (0.5, −0.5, 0)", "conduction_bottom_at": "zone-boundary point k = (0, 0, 0.5)", "valence_spin_splitting_meV": 0, "valence_spin_splitting_coefficient_α_eV_Å": 0, "conduction_spin_splitting_meV": 0, "conduction_spin_splitting_coefficient_α_eV_Å": 0}, "ground_state": {"method": "r²SCAN+rVV10", "program": "dft", "energy_above_hull_meV_per_atom": 147, "magnetic_order": "none"}, "notes_on_the_results": {"notes": ["Without the coupling, neither edge is a threefold level that lies clear of the other bands, so no split-off energy is given.", "The remaining notes are on the crystal's structure and ground state.", "Its volume ends 9% smaller and its cell's a ends 8% shorter than in the measured structure from which it began. The calculation leaves out thermal and zero-point expansion."]}, "run_times": {"this_property": ["r²SCAN single point, 2 runs (78 atoms): 8 s (16 k-points) and 14 s (60 k-points) on 16 vCPUs.", "r²SCAN single point with band energies, 3 runs (78 atoms, 16 k-points): from 18 s (bands at 15 k-points) to 36 s (bands at 44 k-points) on 16 vCPUs (Intel Xeon), summing to 82 s.", "r²SCAN+SOC single point with band energies (78 atoms, 16 k-points, with a search for the band edges over many further k-points): 53 s on 16 vCPUs (Intel Xeon).", "Together these used 42 vCPU-minutes."]}}